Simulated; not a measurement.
{"formula": "V3Te4", "space_group": "C2/m", "property": "dilute substitutional solute", "of": {"solute": "Al"}, "method": {"name": "r²SCAN supercell, relaxed in a fixed cell and corrected for its strain", "program": "dft", "known_error": "In pure non-magnetic metals, plain r²SCAN missed 22 measured heats of solution by 0.13 eV on average and up to 0.5, 32 changes of volume by 0.6 Å³ and up to 3.8, with transition metals' the worst, and 18 bindings with a vacancy by 0.07 eV and up to 0.2, and all three heats at saturation were 0.3 to 0.7 eV too high; no compound was checked; no magnet was checked in this functional."}, "notes": ["One atom of Al took the place of one of V or Te in a ferromagnetic supercell of 56 atoms that repeats every 10.6 Å, and the atoms were relaxed in the fixed cell. Each of four unlike sites was calculated.", "An element's sites are numbered in the order in which the structure lists them.", "The values leave out spin–orbit coupling.", "The remaining notes are on the crystal's structure and ground state.", "r²SCAN can give a metal moments that are too large, or that the real one lacks, and can choose the wrong order.", "r²SCAN's large moments on V made several metals' volumes over 5% too large in our tests."], "caution": "The crystal's structure or ground state is in some doubt; see the notes after the results.", "values": {"replaces": "V", "site": ["V", "4i", 0.2571, 0, 0.2873], "heat_of_solution_from_its_element_eV": -0.54, "chemical_potential_of_the_replaced_atom_for_that_heat_from_its_element_eV": -0.92, "heat_of_solution_at_saturation_eV": 0.34, "change_of_volume_Å3_per_solute_atom": 4.8}, "structure": {"cell": {"a": 14.035, "b": 3.998, "c": 6.931, "beta": 118.02}, "sites": [["V", "2a", 0, 0, 0], ["V", "4i", 0.2571, 0, 0.2873], ["Te", "4i", 0.1134, 0, 0.4518], ["Te", "4i", 0.3647, 0, 0.0253]], "relaxed_in": "r²SCAN", "starting_structure": "a measured one from the Crystallography Open Database"}, "ground_state": {"method": "r²SCAN", "program": "dft", "energy_above_hull_meV_per_atom": 0, "magnetic_order": "ferromagnetic", "kind_of_order_is_decided_in_this_method": false}, "notes_on_the_results": {"notes": ["Its heat of solution on V2 is −0.54 eV, counted from fcc Al (space group Fm-3m), so dissolving it gives off heat. That is for the growth of the host that favours the solute most, with a chemical potential, counted from the element at 0 K, of −0.92 eV for V, in equilibrium with solid VTe₂ (structure by analogy). The heat would be −0.18 eV on V1, 1.96 eV on Te1 and 2.15 eV on Te2, in the growth that favours each. At saturation the heat on V2 is 0.34 eV, with chemical potentials, counted from the elements at 0 K, of −0.87 eV for Al and −0.92 eV for V, in equilibrium with solid VTe from the Materials Project and solid Al₂Te₃ from the Materials Project. The higher the heat at saturation, the less dissolves.", "With the Al on V2, relaxing moves the nearest atoms: 6 Te by between 0.10 Å inwards and 0.04 Å outwards; 1 V by 0.01 Å inwards. The Al ends 0.11 Å off the site, and as nearest neighbours has 6 Te at 2.70 to 2.95 Å and 1 V at 3.30 Å. By the cell's stress and the host's bulk modulus, each atom of Al would swell the crystal by 4.8 Å³, or 20% of a mean atom's volume. The Al has next to no moment. It changes the crystal's net moment by −2.01 μB.", "On V1 the Al would change the volume by +5.0 Å³, has next to no moment, and has 6 Te at 2.77 to 2.84 Å and 2 V at 3.26 Å. On Te1 it would change the volume by −2.1 Å³, ends 0.59 Å off the site, has a moment of 0.15 μB along the host's, and has 1 Te at 2.81 Å and 4 V at 2.84 to 3.23 Å. On Te2 it would change the volume by +2.5 Å³, ends 0.76 Å off the site, has next to no moment, and has 4 V at 2.69 to 2.84 Å and 1 Te at 2.97 Å.", "No site between the atoms was calculated. Each cell was relaxed again after the Al had been pushed 0.3 Å off its place, so that no symmetry could hold it. That gained no more than 0.02 eV. A lower form may still have been missed. Zero-point motion and the entropy of vibrations are left out.", "The remaining notes are on the crystal's structure and ground state.", "Its volume ends 10% larger and its cell's b ends 8% longer than in the measured structure from which it began, which is beyond the usual error.", "Learned potentials relaxed some other structures of this formula and put them higher, and DFT didn't calculate them, so one may still be lower.", "The magnetic order is undecided, since the lowest states are too close to rank with confidence."]}, "run_times": {"this_property": ["Choice of a supercell: 3 s on 16 vCPUs (AMD EPYC).", "r²SCAN single point (7 atoms, 1,080 k-points, spin-polarised): 72 s on 16 vCPUs (AMD EPYC).", "r²SCAN single point, 9 runs (spin-polarised): from 74 s (7 atoms, 1,080 k-points) to 7.9 min (56 atoms, 135 k-points) on 16 vCPUs, summing to 49 min.", "r²SCAN relaxation in a fixed cell, 12 runs (56 atoms, 18 k-points, spin-polarised): from 62 s (4 steps) to 4.2 min (8 steps) on 16 vCPUs, summing to 35 min.", "Together these used 23 vCPU-hours.", "Its runs, timed or not, include those on the perfect crystal, but not any shared ones behind its elements' energies and its competing phases."]}}